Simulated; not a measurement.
{"formula": "BiTh2N2", "space_group": "I4/mmm", "property": "relaxed structure and formation energy", "method": {"name": "r²SCAN", "program": "our DFT code", "known_error": "On compounds other than oxides and halides in our tests, it missed measured formation enthalpies by 0.06 eV per atom and volumes by 1.6% on average. Its competing phases and elements may have used any of our builds. Put on one zero, their energies agreed within 0.13 meV per atom in nine of ten, but about one magnetic run in fifty ended in another state."}, "notes": ["A learned potential took the relaxation's first steps, and DFT finished it. No distortion of lower symmetry was looked for, except any that an order of spins or orbitals brings, so the crystal may be unstable against one.", "The values with spin–orbit coupling rest on a further run, with no atom moved. All the others leave it out. In our tests on ThN and ThTe, the coupling raised the formation energy by 0.01 eV per atom in our DFT code, but by 0.06 and 0.03 in VASP.", "The hull is built from a list of measured and predicted phases of these elements, in the same method. Most of those were relaxed by a learned potential and then loosely by DFT, which in a few left the potential's cell as it was.", "In our tests the cohesive energies of Th to Cm missed by up to 1 eV per atom.", "Without spin–orbit coupling, which lowers free atoms of Tl, Pb, Bi and Po, the cohesive energy is too high.", "The states at the Fermi level are averaged over about 0.1 eV.", "The formation energy is relative to rhombohedral Bi, fcc Th and N₂ molecules.", "Our list of phases has no other structure of this formula, so none was compared.", "Thorium has no stable isotope, so this crystal is radioactive."], "structure": {"cell": {"a": 4.071, "c": 14.131}, "sites": [["Bi", "2a", 0, 0, 0], ["Th", "4e", 0, 0, 0.3313], ["N", "4d", 0, 0.5, 0.25]], "relaxed_in": "r²SCAN", "before_relaxation": {"source": "a measured one from the Crystallography Open Database", "space_group": "I4/mmm", "cell": {"a": 4.075, "c": 13.62}, "sites": [["Bi", "2a", 0, 0, 0], ["Th", "4e", 0, 0, 0.344], ["N", "4d", 0, 0.5, 0.25]]}}, "values": {"formation_energy_eV_per_atom": -1.725, "energy_above_hull_meV_per_atom": 0, "cohesive_energy_eV_per_atom": 6.47, "band_gap_eV": 0.0, "states_at_fermi_level_per_eV_per_atom": 0.16, "unenhanced_sommerfeld_coefficient_mJ_per_K2_per_mol_of_atoms": 0.37, "density_g_per_cm3": 9.94, "volume_Å3_per_atom": 23.42, "magnetic_order": "none", "formation_energy_with_spin_orbit_eV_per_atom": -1.74, "band_gap_with_spin_orbit_eV": 0.0, "states_at_fermi_level_with_spin_orbit_per_eV_per_atom": 0.18, "dimensions_of_bonding": 3, "is_polar": false, "nearest_neighbours_Å": {"Th–N": 2.34, "Bi–Th": 3.74}, "neighbours": {"Bi": "8 Th at 3.74 Å", "Th": "4 N at 2.34 Å, 4 Th at 3.68 Å and 4 Bi at 3.74 Å", "N": "4 Th at 2.34 Å"}, "lowest_mixture_of_other_formulas": [{"formula": "Th3N4", "space_group": "R-3m", "share_of_atoms": 0.467, "formation_energy_eV_per_atom": -1.84, "structure_is_from": "the Materials Project"}, {"formula": "Th3Bi2N2", "space_group": "C2/m", "share_of_atoms": 0.467, "formation_energy_eV_per_atom": -1.489, "structure_is_from": "Alexandria"}, {"formula": "Bi", "share_of_atoms": 0.067}], "energy_above_that_mixture_meV_per_atom": -171}, "measured": ["Measured at an unlisted temperature: a = 4.075 Å and c = 13.620 Å (Benz and Zachariasen, Acta Crystallographica B 26, 823, 1970; COD 2106253). The relaxed volume is 3.5% larger. In the measured cell, the relaxed fractional coordinates put every atom within 0.18 Å of its measured place. One Bi atom's 8 nearest Th in the measured crystal lie at a mean of 3.58 Å, and in the relaxed one the same atoms lie at a mean of 3.74 Å. One Th atom's 4 nearest N in the measured crystal lie at a mean of 2.41 Å, and in the relaxed one the same atoms lie at a mean of 2.34 Å. Either the calculation or the measurement may be at fault, since published coordinates are often much less sure than the cell.", "Measured: density 10.3 g/cm³ ((Na0.25Bi0.75)2O2Cl type, X-ray density).", "Measured: density 10.3 g/cm³ (U2N2Sb type, body-centered tetragonal, X-ray density).", "Measured: volume 22.62 Å³/atom (diffraction)."], "notes_on_the_results": {"notes": ["Through its 4 N, Th shares edges with 4 Th, and corners with 4 Th (Th–N–Th 121°). That count leaves out Bi.", "The relaxed crystal is itself among the listed phases, one from the Materials Project, and the Materials Project or the COD lists a sample in its space group.", "No lower state came from starting with parallel spins."]}, "run_times": {"relaxation_and_ground_state": ["Our DFT code, r²SCAN single point, 5 runs (5 atoms): from 6 s (288 k-points, light settings) to 10 s (800 k-points) on 4 vCPUs (AMD EPYC), summing to 41 s.", "Our DFT code, r²SCAN relaxation (5 atoms, 400 k-points, 6 steps): 13 s on 4 vCPUs (AMD EPYC).", "Our DFT code, r²SCAN single point with band energies (5 atoms, 400 k-points, bands at 172 k-points): 12 s on 4 vCPUs (AMD EPYC).", "Our DFT code, r²SCAN single point with density of states (5 atoms, 147 k-points, 1,176-point k-mesh for the density of states): 9 s on 4 vCPUs (AMD EPYC).", "Our DFT code, r²SCAN+SOC single point with density of states (5 atoms, 147 k-points, 1,176-point k-mesh for the density of states): 9 s on 16 vCPUs (AMD EPYC).", "Together these used 7.4 vCPU-minutes."]}}